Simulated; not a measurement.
{"formula": "Ba4BiInO8", "space_group": "Cmmm", "property": "elastic stiffness", "method": {"name": "r²SCAN, from the stresses under small strains with the atoms relaxed, at 0 K", "program": "dft", "known_error": "In our tests of r²SCAN on semiconductors and insulators without moments, the bulk modulus was typically 6% from the measured one (167 crystals), and the shear modulus 4%, mostly too high (57)."}, "notes": ["The values leave out spin–orbit coupling.", "The remaining notes are on the crystal's structure and ground state.", "The gap of an oxide of Zn, Cd, In or tetravalent Sn in r²SCAN is often half the real one."], "caution": "Some of these results are doubtful; see the notes after them.", "structure": {"cell": {"a": 6.022, "b": 13.324, "c": 6.026}, "sites": [["Ba", "4i", 0, 0.3556, 0], ["Ba", "4j", 0, 0.1472, 0.5], ["Bi", "2a", 0, 0, 0], ["In", "2c", 0.5, 0, 0.5], ["O", "4i", 0, 0.1596, 0], ["O", "4j", 0, 0.3395, 0.5], ["O", "8o", 0.2465, 0, 0.2436]], "relaxed_in": "r²SCAN", "starting_structure": "a calculated one, made by putting other elements into a structure from the Materials Project or the Crystallography Open Database and relaxing it with the learned potential PET-OMat"}, "values": {"bulk_modulus_GPa": null, "shear_modulus_GPa": null, "young_modulus_GPa": null, "poisson_ratio": null, "elastically_stable": null, "elastic_constants_GPa": null, "density_g_per_cm3": 6.88}, "ground_state": {"method": "r²SCAN", "program": "dft", "energy_above_hull_meV_per_atom": 0, "magnetic_order": "none"}, "notes_on_the_results": {"notes": ["Two cells with opposite strains lie on average 0.10 meV per atom lower than they would if their stress were linear in the strain, so the stresses give no reliable elastic constants. That happens where the structure is a shallow saddle at 0 K, so that a small strain of either sign tips its atoms off their places.", "A linear fit to the stresses all the same gives, in GPa, C₁₁ = 159, C₁₂ = 68.7, C₁₃ = 60.3, C₂₂ = 192, C₂₃ = 68.7, C₃₃ = 158, C₄₄ = 33.4, C₅₅ = 63.9, C₆₆ = 41.6 (atoms relaxed under strains of about 1%, x along a and y in the plane of a and b). Hill's mean of those gives a bulk modulus of 100 GPa and a shear modulus of 47.3 GPa. These numbers may be far off, and don't count as results."]}, "run_times": {"this_property": ["r²SCAN relaxation in a fixed cell for the elastic constants, 7 runs (14 atoms, 96 k-points): from 9 s (1 step) to 22 s (7 steps) on 16 vCPUs (AMD EPYC), summing to 1.9 min."]}}